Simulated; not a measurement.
{"material": "amorphous SiO₂/largely crystalline HfO₂ with an oxide layer of 50% Ba and 50% P", "family": "dipole layers between amorphous silica and largely crystalline hafnia", "design": {"dopant": "P", "codopant": "Ba", "share": 50}, "added_cations_1e14_per_cm2": {"Ba": 3.63, "P": 3.63}, "method": "Learned potentials made this structure. NEP89 quenched the two films, and PET-MAD relaxed them, and then, with every mass set to 25 u, melted the middle of the stack at 5000 K, held it at 3200 K for 4.5 ps, cooled it to 1400 K in 9 ps and then to 100 K, and relaxed it. r²SCAN at 500 eV (PAW, Γ point, dipole correction) then relaxed it for up to 12 steps, towards 0.12 eV/Å. Atoms tagged 0 stayed where the potentials put them, and those tagged 2 moved as one body. The undoped stacks' and crystalline oxides' values were calculated beforehand in the DFT code, with the same PAW files. A threshold shift is the vacuum step of a blank, which is the same stack with a layer of HfO₂, less this stack's. In trials with P alone, no chain of bonds joined the silica to the hafnia in 3 of 16 cells. The shift of such a cell is that of two separate faces with the oxide between them, and not of a bonded gate stack.", "check_against_measurements": "This method missed its check: for six elements, differences between mean shifts were 0.32 V off, where 0.25 was allowed and predicting no change gives 0.44. That supports a large change's direction, and not its size. The other quantities are unchecked. No measured shift was compared for Ba. No measured shift was compared for P.", "limits": "There is no silicon channel, gate metal or fixed charge, and the layer was put at the interface by hand. The potentials have no explicit long-range electrostatics. PET-MAD's energies favour large dipoles more than r²SCAN's do, so it probably exaggerates differences between layers. The slab's free faces can set its gap. The melt's height is fixed by an assumed volume for each oxide, which the added thickness mostly repeats.", "note": "This is one small glass. Its step scatters from glass to glass by 0.6 to 1.2 V, depending on the layer, so only the mean of many is a prediction. A state's shares are as the DFT code divides it among the atoms, and another division would give other shares.", "zero_of_the_shifts": "The blank only adds HfO₂ to HfO₂, which should shift nothing, yet its vacuum step lies 0.26 ± 0.05 V from that of the stack with no layer, for an unknown cause. So the zero of these shifts is unsure by about that much, and those from the blank were mostly more negative than the measured ones.", "threshold_shift_of_all_cells_V": {"mean": -0.84, "standard_error": 0.082, "cells": 128, "mean_from_the_stack_with_no_layer": -0.575}, "r2SCAN": {"vacuum_step_hafnia_less_silica_eV": -0.09, "slab_gap_eV": 4.122, "highest_filled_state_shares": {"O": 0.94, "Si": 0.0, "Hf": 0.06, "Ba": 0.01, "P": 0.0}, "lowest_empty_state_shares": {"O": 0.7, "Si": 0.27, "Hf": 0.01, "Ba": 0.02, "P": 0.0}, "threshold_shift_V": -0.706, "largest_force_left_eV_per_angstrom": 0.06, "dopants": {"Ba": {"effective_coordination_number": 5.04, "oxygen_bond_angstrom": 2.689, "share_of_its_oxygens_on_Si": 0.24, "share_of_its_oxygens_on_Hf": 0.41}, "P": {"effective_coordination_number": 3.86, "oxygen_bond_angstrom": 1.536, "share_of_its_oxygens_on_Si": 0.25, "share_of_its_oxygens_on_Hf": 0.38}}, "Si_O_Si_bridges": 45, "oxygens_on_one_Si": 6, "O_O_bonds": 0}, "structure_from_the_learned_potentials": {"cell_angstrom": [10.5, 10.5, 30.0], "elements": "O Si O O Si O O O Si O O O Si Si O O Si O O Si Si Si O O O O O O O Si Si O O Si O Si Si O Si O O O O O O O Si O O Si O Si O Si O Si O O O Si O O O Si O O Si Si O O O O O O Hf O O Hf O Hf O Hf O O Hf O O O O O O Hf O O Hf Hf O O Hf O Hf O O O O O O Hf Hf Hf O Hf O Hf Hf O Hf O O O O Hf O O O Hf Hf O O Hf O O O Hf O O Hf O O O Hf O O O Ba O Ba O P O Ba O Ba O O O O O P P P O O O O O", "tags": "1110100111100111100000000110110111001101000010001111101001101001000010112221222212112121221121211111221121111122211211221122122112221211122212211111111111111111111111", "positions_angstrom": [[1.186, 7.775, 12.9], [8.612, 7.847, 11.661], [5.902, 6.068, 9.286], [5.727, 4.44, 7.439], [1.967, 8.559, 11.696], [9.86, 3.636, 6.04], [4.069, 10.345, 7.778], [7.453, 7.743, 10.486], [1.891, 1.009, 11.018], [6.982, 3.927, 9.9], [5.662, 7.643, 12.68], [3.89, 1.062, 5.436], [5.192, 7.603, 6.224], [5.969, 1.086, 11.217], [0.739, 5.246, 10.318], [3.188, 5.832, 9.35], [1.618, 6.311, 9.465], [2.062, 2.992, 5.788], [9.553, 6.292, 6.198], [6.739, 4.906, 8.597], [4.602, 10.347, 6.233], [10.162, 10.208, 6.665], [0.714, 2.523, 7.976], [4.682, 3.587, 5.351], [3.867, 2.398, 7.694], [8.131, 8.215, 13.159], [2.239, 1.999, 12.264], [0.279, 1.008, 5.868], [8.903, 2.3, 9.179], [8.429, 8.599, 9.468], [3.622, 2.554, 6.074], [1.71, 7.722, 10.296], [5.143, 1.744, 12.397], [6.755, 7.714, 13.862], [6.201, 0.14, 6.4], [4.479, 6.776, 9.067], [1.672, 6.296, 13.487], [0.532, 1.613, 10.409], [4.22, 1.172, 8.72], [3.033, 1.023, 9.87], [7.399, 4.626, 5.463], [4.439, 8.884, 5.526], [8.222, 4.952, 7.91], [5.248, 6.187, 5.429], [5.541, 1.341, 9.625], [1.017, 6.368, 7.905], [5.783, 4.693, 5.847], [9.318, 7.638, 8.533], [6.339, 8.723, 15.081], [10.226, 5.099, 11.6], [3.499, 8.879, 12.152], [4.971, 8.62, 11.551], [1.415, 10.056, 11.511], [8.778, 4.847, 6.364], [5.904, 9.949, 11.446], [7.301, 9.563, 6.903], [8.658, 9.953, 6.124], [9.226, 3.83, 11.373], [3.117, 5.97, 12.996], [10.303, 7.266, 7.289], [7.483, 1.746, 11.294], [10.142, 0.188, 8.22], [4.367, 7.405, 7.594], [8.179, 2.957, 10.461], [7.586, 9.566, 8.506], [0.325, 8.695, 6.635], [10.347, 1.604, 8.987], [0.586, 2.57, 6.36], [9.308, 6.419, 11.686], [6.732, 8.081, 6.501], [9.371, 9.035, 10.78], [4.623, 7.988, 10.118], [8.714, 9.437, 22.634], [5.214, 6.714, 22.833], [1.715, 8.188, 24.219], [5.13, 0.321, 19.026], [3.456, 1.793, 24.643], [10.461, 0.352, 23.113], [5.207, 4.185, 22.637], [10.461, 5.601, 23.12], [1.69, 5.503, 19.116], [5.216, 8.188, 24.224], [6.646, 2.543, 17.76], [0.715, 2.246, 14.324], [6.962, 0.35, 23.12], [5.105, 5.168, 18.609], [6.96, 1.79, 24.648], [3.445, 2.827, 20.454], [10.464, 9.484, 24.586], [1.712, 6.714, 22.831], [8.914, 5.074, 18.78], [10.38, 1.511, 19.17], [1.711, 1.464, 22.827], [8.922, 10.321, 18.86], [8.708, 2.937, 24.224], [3.252, 1.574, 19.029], [3.313, 5.53, 21.012], [0.512, 6.955, 17.306], [5.337, 3.767, 17.203], [1.517, 6.324, 15.155], [1.708, 2.936, 24.22], [6.967, 9.484, 24.596], [0.27, 8.146, 20.272], [1.564, 2.76, 18.744], [3.464, 7.044, 24.643], [6.992, 10.142, 20.707], [8.267, 2.19, 19.809], [3.616, 6.413, 19.29], [1.72, 9.501, 20.537], [10.358, 6.464, 19.218], [10.461, 1.789, 24.644], [3.462, 5.601, 23.118], [8.713, 6.715, 22.832], [7.135, 0.872, 18.722], [1.813, 3.991, 20.499], [8.711, 1.467, 22.831], [8.754, 4.006, 20.555], [10.436, 0.112, 20.996], [3.466, 9.486, 24.595], [10.465, 7.042, 24.647], [10.363, 5.43, 20.996], [8.908, 9.227, 20.503], [5.219, 9.435, 22.638], [5.212, 1.463, 22.834], [3.936, 2.409, 17.316], [8.715, 8.188, 24.221], [6.961, 5.6, 23.121], [7.172, 5.32, 20.775], [5.524, 7.476, 19.84], [3.461, 0.35, 23.117], [6.952, 4.232, 24.598], [1.718, 9.435, 22.634], [0.034, 2.932, 20.684], [5.208, 2.938, 24.223], [6.682, 7.954, 17.501], [3.188, 8.326, 19.824], [5.05, 9.358, 20.452], [8.703, 4.187, 22.64], [6.966, 7.04, 24.649], [1.709, 4.185, 22.637], [6.97, 6.287, 18.96], [10.454, 4.232, 24.594], [3.457, 4.235, 24.595], [9.937, 1.791, 17.32], [0.322, 3.911, 16.293], [8.659, 8.675, 16.044], [0.129, 10.357, 15.659], [6.803, 6.182, 14.429], [7.247, 8.901, 16.47], [3.181, 2.958, 14.342], [4.927, 0.821, 14.897], [5.999, 3.975, 15.188], [4.78, 4.307, 12.625], [6.918, 10.376, 16.826], [1.623, 0.232, 18.955], [1.978, 8.645, 16.114], [0.579, 5.145, 12.988], [8.472, 7.529, 19.543], [1.809, 7.209, 16.473], [7.2, 4.989, 15.401], [2.135, 1.948, 13.872], [3.032, 6.605, 17.186], [8.543, 4.483, 15.06], [6.962, 5.385, 16.87], [3.452, 0.098, 20.998], [2.509, 0.53, 14.322]]}, "structure_after_r2SCAN": {"cell_angstrom": [10.5, 10.5, 30.0], "elements": "O Si O O Si O O O Si O O O Si Si O O Si O O Si Si Si O O O O O O O Si Si O O Si O Si Si O Si O O O O O O O Si O O Si O Si O Si O Si O O O Si O O O Si O O Si Si O O O O O O Hf O O Hf O Hf O Hf O O Hf O O O O O O Hf O O Hf Hf O O Hf O Hf O O O O O O Hf Hf Hf O Hf O Hf Hf O Hf O O O O Hf O O O Hf Hf O O Hf O O O Hf O O Hf O O O Hf O O O Ba O Ba O P O Ba O Ba O O O O O P P P O O O O O", "tags": "1110100111100111100000000110110111001101000010001111101001101001000010112221222212112121221121211111221121111122211211221122122112221211122212211111111111111111111111", "positions_angstrom": [[1.117, 7.767, 12.815], [8.617, 7.793, 11.597], [5.898, 6.06, 9.292], [5.727, 4.44, 7.439], [1.943, 8.55, 11.646], [9.86, 3.636, 6.04], [4.069, 10.345, 7.778], [7.447, 7.721, 10.431], [1.889, 1.006, 10.989], [6.97, 3.9, 9.878], [5.623, 7.58, 12.546], [3.89, 1.062, 5.436], [5.192, 7.603, 6.224], [5.979, 1.064, 11.18], [0.753, 5.2, 10.266], [3.198, 5.817, 9.331], [1.629, 6.293, 9.45], [2.062, 2.992, 5.788], [9.553, 6.292, 6.198], [6.739, 4.906, 8.597], [4.602, 10.347, 6.233], [10.162, 10.208, 6.665], [0.714, 2.523, 7.976], [4.682, 3.587, 5.351], [3.867, 2.398, 7.694], [8.112, 8.147, 13.075], [2.291, 2.021, 12.182], [0.279, 1.008, 5.868], [8.89, 2.284, 9.126], [8.429, 8.598, 9.454], [3.622, 2.554, 6.074], [1.695, 7.724, 10.238], [5.144, 1.748, 12.328], [6.722, 7.616, 13.716], [6.201, 0.14, 6.4], [4.479, 6.776, 9.067], [1.657, 6.27, 13.311], [0.521, 1.62, 10.407], [4.22, 1.172, 8.72], [3.027, 1.017, 9.84], [7.399, 4.626, 5.463], [4.439, 8.884, 5.526], [8.222, 4.952, 7.91], [5.248, 6.187, 5.429], [5.555, 1.332, 9.591], [1.017, 6.368, 7.905], [5.783, 4.693, 5.847], [9.318, 7.638, 8.533], [6.279, 8.619, 14.914], [10.217, 5.048, 11.525], [3.47, 8.892, 12.111], [4.934, 8.621, 11.503], [1.397, 10.054, 11.463], [8.778, 4.847, 6.364], [5.889, 9.935, 11.419], [7.301, 9.563, 6.903], [8.658, 9.953, 6.124], [9.23, 3.776, 11.315], [3.032, 6.0, 12.615], [10.303, 7.266, 7.289], [7.505, 1.688, 11.243], [10.142, 0.188, 8.22], [4.367, 7.405, 7.594], [8.169, 2.92, 10.421], [7.586, 9.566, 8.506], [0.325, 8.695, 6.635], [10.347, 1.604, 8.987], [0.586, 2.57, 6.36], [9.291, 6.361, 11.564], [6.732, 8.081, 6.501], [9.365, 9.02, 10.764], [4.599, 8.029, 10.057], [8.693, 9.327, 22.293], [5.194, 6.604, 22.492], [1.694, 8.078, 23.878], [5.111, 0.209, 18.682], [3.436, 1.683, 24.302], [10.44, 0.242, 22.772], [5.187, 4.075, 22.296], [10.44, 5.491, 22.779], [1.684, 5.376, 18.738], [5.196, 8.078, 23.883], [6.618, 2.451, 17.464], [0.691, 2.25, 14.156], [6.942, 0.24, 22.779], [5.089, 5.065, 18.322], [6.939, 1.68, 24.307], [3.436, 2.727, 20.122], [10.444, 9.374, 24.245], [1.692, 6.604, 22.49], [8.943, 4.973, 18.445], [10.367, 1.407, 18.861], [1.69, 1.354, 22.486], [8.906, 10.212, 18.539], [8.688, 2.827, 23.883], [3.235, 1.446, 18.728], [3.268, 5.422, 20.679], [0.568, 7.006, 17.035], [5.302, 3.67, 16.926], [1.644, 6.236, 14.964], [1.688, 2.826, 23.879], [6.947, 9.374, 24.255], [0.257, 8.05, 19.957], [1.549, 2.643, 18.421], [3.443, 6.934, 24.302], [6.976, 10.055, 20.378], [8.261, 2.099, 19.503], [3.623, 6.329, 18.991], [1.7, 9.402, 20.202], [10.366, 6.378, 18.901], [10.44, 1.679, 24.303], [3.441, 5.491, 22.777], [8.692, 6.604, 22.491], [7.129, 0.789, 18.444], [1.807, 3.888, 20.159], [8.69, 1.357, 22.49], [8.764, 3.913, 20.223], [10.419, 0.014, 20.658], [3.446, 9.376, 24.254], [10.445, 6.932, 24.306], [10.372, 5.332, 20.656], [8.895, 9.119, 20.178], [5.199, 9.325, 22.297], [5.192, 1.353, 22.493], [3.933, 2.29, 17.024], [8.694, 8.078, 23.88], [6.941, 5.49, 22.78], [7.168, 5.21, 20.454], [5.507, 7.365, 19.566], [3.441, 0.24, 22.776], [6.931, 4.122, 24.257], [1.698, 9.325, 22.292], [0.026, 2.83, 20.363], [5.188, 2.828, 23.882], [6.652, 7.913, 17.301], [3.183, 8.234, 19.531], [5.028, 9.261, 20.125], [8.682, 4.077, 22.299], [6.945, 6.93, 24.308], [1.688, 4.075, 22.296], [6.955, 6.189, 18.68], [10.433, 4.122, 24.253], [3.436, 4.125, 24.254], [9.868, 1.719, 17.031], [0.296, 3.891, 16.131], [8.634, 8.539, 15.81], [0.083, 10.309, 15.414], [6.785, 6.063, 14.183], [7.24, 8.817, 16.252], [3.137, 3.051, 14.25], [4.948, 0.754, 14.804], [6.006, 3.862, 14.928], [4.716, 4.284, 12.471], [6.956, 10.311, 16.546], [1.596, 0.111, 18.601], [2.025, 8.63, 15.758], [0.544, 5.108, 12.916], [8.471, 7.413, 19.242], [1.871, 7.222, 16.213], [7.2, 4.873, 15.155], [2.137, 1.997, 13.788], [3.101, 6.675, 16.945], [8.541, 4.383, 14.801], [6.952, 5.307, 16.602], [3.424, 0.02, 20.645], [2.521, 0.593, 14.251]]}, "run_times": ["melt and quench of 2 cells with the learned potential PET-MAD, 64 runs (166 atoms): 2,567 to 7,205 s each on 4 vCPUs (AMD EPYC, Intel Xeon).", "r²SCAN relaxation, 128 runs (166 atoms): 124 to 1,775 s each on 16 vCPUs (AMD EPYC, Intel Xeon).", "HSE06 single point, 4 runs (166 atoms): 391 to 830 s each on 16 vCPUs (AMD EPYC)."]}